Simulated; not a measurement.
{"formula": "CaYGa6", "space_group": "Pmm2", "property": "plasma frequency and Fermi velocity", "method": {"name": "r²SCAN", "program": "The DFT code and BoltzTraP2 26.3.1", "known_error": "In our tests on 28 metals, its plasma frequencies missed the measured ones by 13% in the median and were mostly too high, most of all in the magnets Fe and FeSn, at 1.7 and 2.6 times the measured."}, "notes": ["BoltzTraP2 interpolated the bands from 4114 irreducible k-points. The sums over the Fermi surface are at 300 K, without spin–orbit coupling. The plasma frequency is Drude's, unscreened. All electrons are taken to have one mean free path λ, which isn't calculated. Correlations that make electrons heavier are left out."], "structure": {"cell": {"a": 4.369, "b": 5.955, "c": 6.072}, "sites": [["Ca", "1a", 0, 0, 0], ["Y", "1d", 0.5, 0.5, 0.2069], ["Ga", "1b", 0, 0.5, 0.8502], ["Ga", "1c", 0.5, 0, 0.3652], ["Ga", "2g", 0, 0.2595, 0.4648], ["Ga", "2h", 0.5, 0.2503, 0.7417]], "relaxed_in": "r²SCAN", "starting_structure": "a calculated one from the Alexandria database"}, "values": {"plasma_frequency_eV": 4.92, "rms_fermi_velocity_1e5_m_per_s": 7.31, "resistivity_times_mean_free_path_1e-16_ohm_m2": 15.9, "lowest_plasma_frequency_eV": 3.21, "highest_plasma_frequency_eV": 5.83, "resistivity_times_mean_free_path_along_best_axis_1e-16_ohm_m2": 11.9, "resistivity_times_mean_free_path_along_worst_axis_1e-16_ohm_m2": 31.2}, "ground_state": {"method": "r²SCAN", "program": "dft", "energy_above_hull_meV_per_atom": 114, "magnetic_order": "none"}, "notes_on_the_results": {"notes": ["The plasma frequency is 5.83 eV along b, 5.31 along a and 3.21 along c, with a root mean square of 4.92. On their own k-mesh, these sums have 0.34 states per eV and atom at the Fermi level.", "The resistivity times λ is 11.9 × 10⁻¹⁶ Ω m² along b, 13.6 along a and 31.2 along c, with a harmonic mean of 15.9."]}, "run_times": {"this_property": ["r²SCAN single point with band energies (8 atoms, 280 k-points, bands at 96 k-points): 15 s on 4 vCPUs (AMD EPYC).", "r²SCAN single point with band energies, 9 runs (8 atoms, 280 k-points): from 9 s (bands at 230 k-points) to 37 s (bands at 1,496 k-points) on 16 vCPUs (AMD EPYC), summing to 3.0 min.", "BoltzTraP2, band interpolation and Boltzmann transport, 4 runs (8 atoms): from 6 s (5 bands, 96 irreducible k-points) to 17 s (6 bands, 1,496 irreducible k-points) on 4 vCPUs (Intel Xeon), summing to 40 s.", "BoltzTraP2, band interpolation and Boltzmann transport (8 atoms, 6 bands, 4,114 irreducible k-points): 2.5 min on 32 vCPUs (AMD EPYC).", "Together these used 2.2 vCPU-hours."]}}